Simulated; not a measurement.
{"formula": "Ba4O3F2", "space_group": "C2/m", "property": "band gap", "method": {"name": "HSE06, without phonons or spin–orbit coupling, but for the values that name the coupling", "program": "dft"}, "notes": ["Coordinates of k are in the reciprocal axes of the conventional cell."], "structure": {"cell": {"a": 13.149, "b": 3.882, "c": 9.948, "beta": 123.81}, "sites": [["Ba", "4i", 0.2326, 0, 0.2945], ["Ba", "4i", 0.4108, 0, 0.1117], ["O", "2a", 0, 0, 0], ["O", "4i", 0.2096, 0, 0.8254], ["F", "4i", 0.3627, 0, 0.6178]], "relaxed_in": "r²SCAN", "starting_structure": "a calculated one from the Alexandria database"}, "values": {"band_gap_eV": 4.21, "gap_type": "indirect", "valence_top_at": "zone-boundary point k = (0.5, 0.5, −0.5)", "conduction_bottom_at": "Γ", "least_direct_gap_eV": 4.49, "least_direct_gap_at": "Γ", "band_gap_with_spin_orbit_eV": 4.17}, "ground_state": {"method": "r²SCAN", "program": "dft", "energy_above_hull_meV_per_atom": 60, "band_gap_eV": 3.28, "magnetic_order": "none"}, "notes_on_the_results": {"notes": ["The gap with spin–orbit coupling is HSE06's, less the 0.04 eV that the coupling takes from the gap in r²SCAN on this structure."], "on_the_method": {"known_error": "In our tests on crystals other than halides to which it gave 4 to 6 eV, HSE06 missed 14 measured band gaps by 0.4 eV on average, nearly always too narrow, and 28 edges of absorption by as much, either way."}}, "run_times": {"this_property": ["HSE06 single point with band energies (9 atoms, 30 k-points, bands at 4 k-points): 8 s on 16 vCPUs (AMD EPYC).", "r²SCAN+SOC single point with band energies (9 atoms, 48 k-points, with a search for the band edges over many further k-points): 10 s on 16 vCPUs (AMD EPYC).", "Together these used 4.8 vCPU-minutes.", "Of these, the runs added for a study of the band edges with spin–orbit coupling (methods run: r²SCAN+SOC) used 2.7 vCPU-minutes.", "A calculation may also rest on runs that weren't added for it."]}}